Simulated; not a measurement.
{"formula": "Ti2FeCo", "space_group": "Fm-3m", "property": "plasma frequency and Fermi velocity", "method": {"name": "r²SCAN", "program": "The DFT code and BoltzTraP2 26.3.1", "known_error": "In our tests on 28 metals, its plasma frequencies missed the measured ones by 13% in the median and were mostly too high, most of all in the magnets Fe and FeSn, at 1.7 and 2.6 times the measured."}, "notes": ["BoltzTraP2 interpolated the bands from 145 irreducible k-points. The sums over the Fermi surface are at 300 K, without spin–orbit coupling. The plasma frequency is Drude's, unscreened. All electrons are taken to have one mean free path λ, which isn't calculated. Correlations that make electrons heavier are left out.", "These are the figures of the magnetic order that is given, and can change much with that order.", "The remaining notes are on the crystal's structure and ground state.", "r²SCAN can give a metal moments that are too large, or that the real one lacks, and can choose the wrong order."], "structure": {"cell": {"a": 5.962}, "sites": [["Ti", "8c", 0.25, 0.25, 0.25], ["Fe", "4a", 0, 0, 0], ["Co", "4b", 0.5, 0.5, 0.5]], "relaxed_in": "r²SCAN", "starting_structure": "a calculated one from the Materials Project"}, "values": {"plasma_frequency_eV": 4.51, "rms_fermi_velocity_1e5_m_per_s": 4.79, "resistivity_times_mean_free_path_1e-16_ohm_m2": 11.9, "spin_polarisation_of_current_percent": 70}, "ground_state": {"method": "r²SCAN", "program": "dft", "energy_above_hull_meV_per_atom": 0, "magnetic_order": "ferrimagnetic"}, "notes_on_the_results": {"notes": ["The mean plasma frequency is 4.16 eV for the majority spin and 1.75 eV for the minority spin, which add in squares. In these sums the two spins have 0.34 and 0.11 states per eV and atom, with root-mean-square velocities of 5.05 and 3.84 × 10⁵ m/s. With one relaxation time, the current's spin polarisation is 70%, in favour of the majority spin."]}, "run_times": {"this_property": ["r²SCAN single point with band energies, 3 runs (4 atoms, 16×16×16 k-mesh, spin-polarised): from 21 s (bands at 320 k-points) to 23 s (bands at 56 k-points) on 4 vCPUs (AMD EPYC), summing to 66 s.", "BoltzTraP2, band interpolation and Boltzmann transport, 2 runs (4 atoms, 8 bands): 11 s (145 irreducible k-points) and 15 s (56 irreducible k-points) on 4 vCPUs (AMD EPYC).", "Together these used 6.1 vCPU-minutes."]}}